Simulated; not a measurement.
{"formula": "Au3ZnSb2", "space_group": "I4/mmm", "property": "electric field gradients and quadrupole couplings", "method": {"name": "r²SCAN", "program": "dft", "known_error": "These runs use's own PAW data, which differ from the ground state's."}, "notes": ["The gradients are for atoms at rest. Vzz is the tensor's principal value of largest size. A coupling is the size of eQVzz/h, for the isotope's tabulated quadrupole moment Q (Stone, IAEA, INDC(NDS)-0833, 2021). A site's number counts its element's sites in the structure's order.", "Spin–orbit coupling is left out, which can move the gradients at and beside Au and Sb. In our tests it moved some heavy elements' by next to nothing, and Bi's in Bi₂Se₃ by over half."], "caution": "Some of these results are doubtful; see the notes after them.", "values": {"sites": {"Au1": {"Vzz_1e21_V_per_m2": -21.9, "asymmetry": 0.0, "Vzz_axis": "along c (towards a neighbouring Sb)", "isotope": "197Au", "quadrupole_coupling_size_MHz": 289, "highest_NQR_line_MHz": 145}, "Au2": {"Vzz_1e21_V_per_m2": 5.9, "asymmetry": 0.0, "Vzz_axis": "along c (towards a neighbouring Zn)", "isotope": "197Au", "quadrupole_coupling_size_MHz": 78.1, "highest_NQR_line_MHz": 39.0}, "Zn": {"Vzz_1e21_V_per_m2": -3.49, "asymmetry": 0.0, "isotope": "67Zn", "quadrupole_coupling_size_MHz": 10.3, "highest_NQR_line_MHz": 3.09}, "Sb": {"Vzz_1e21_V_per_m2": -4.02, "asymmetry": 0.0, "isotope": "121Sb", "quadrupole_coupling_size_MHz": 52.8, "highest_NQR_line_MHz": 15.9}}}, "structure": {"cell": {"a": 3.975, "c": 16.618}, "sites": [["Au", "2a", 0, 0, 0], ["Au", "4e", 0, 0, 0.3412], ["Zn", "2b", 0, 0, 0.5], ["Sb", "4e", 0, 0, 0.1623]], "relaxed_in": "r²SCAN", "starting_structure": "a calculated one from the Alexandria database"}, "ground_state": {"method": "r²SCAN", "program": "dft", "energy_above_hull_meV_per_atom": 111, "magnetic_order": "none"}, "notes_on_the_results": {"notes": ["By Löwdin's projections in the DFT code, Au1's d orbitals hold 9.74 electrons, and dxy + dx²−y² − (dxz + dyz)/2 − dz² is +0.13, with z along the axis of Vzz; Au2's d orbitals hold 9.65 electrons, and dxy + dx²−y² − (dxz + dyz)/2 − dz² is −0.06, with z along the axis of Vzz. These counts move charge from anions to cations, so they compare only between sites with like neighbours, and to about 0.03 electron. A positive imbalance makes Vzz more positive, but uneven p orbitals, which aren't counted, often outweigh it.", "The gradient at Au1 and Au2 is less sure than the known error says. Those of linear gold(I) were 11 to 38% too small, and those of square-planar gold(III) up to 1.9 mm/s off, most of all where the measured one is near zero.", "At Zn and Sb, a coarser mesh of k-points may change the gradient by up to a quarter, or by 0.04 × 10²¹ V/m² where it is small."]}, "run_times": {"this_property": ["r²SCAN single point with electric field gradients (6 atoms, 3,087 k-points): 98 s on 4 vCPUs (Intel Xeon).", "r²SCAN single point with electric field gradients on a coarser k-mesh as a check (6 atoms, 1,600 k-points): 35 s on 4 vCPUs (Intel Xeon).", "r²SCAN single point (6 atoms, 675 k-points): 21 s on 4 vCPUs (Intel Xeon).", "Together these used 10 vCPU-minutes."]}}